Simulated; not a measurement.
{"formula": "C8H10Li4O13", "space_group": "C222_1", "property": "band gap under pressure", "method": {"name": "r²SCAN+rVV10, from cells of slightly less and more volume with the shape and atoms relaxed, at 0 K", "program": "dft", "known_error": "In our tests of r²SCAN on nine mostly stiff crystals without moments, the gap's dE/d ln V was on average 1.0 eV from the measured one and its dE/dP 7 meV per GPa, though a soft crystal's error per GPa can be many times that."}, "notes": ["The remaining notes are on the crystal's structure and ground state.", "The gap in r²SCAN+rVV10 is typically 20 to 30% too narrow, by our tests."], "caution": "Some of these results are doubtful; see the notes after them.", "values": {"gap_slope_with_pressure_meV_per_GPa": -106, "gap_slope_with_log_volume_eV": 3.21, "least_direct_gap_slope_with_log_volume_eV": null, "hydrostatic_bulk_modulus_GPa": 30.3}, "structure": {"cell": {"a": 5.538, "b": 9.275, "c": 24.371}, "sites": [["Li", "8c", 0.1646, 0.2378, 0.3043], ["Li", "8c", 0.2562, 0.2124, 0.5327], ["H", "8c", 0.0342, 0.439, 0.9374], ["H", "8c", 0.1177, 0.4249, 0.231], ["H", "8c", 0.1358, 0.4636, 0.6638], ["H", "8c", 0.2333, 0.0911, 0.9207], ["H", "8c", 0.2796, 0.2586, 0.1619], ["C", "8c", 0.0003, 0.033, 0.6765], ["C", "8c", 0.0458, 0.0614, 0.4408], ["C", "8c", 0.1849, 0.0599, 0.1468], ["C", "8c", 0.1971, 0.0242, 0.0847], ["O", "4b", 0, 0.3618, 0.25], ["O", "8c", 0.039, 0.1669, 0.8223], ["O", "8c", 0.0626, 0.177, 0.4674], ["O", "8c", 0.125, 0.3893, 0.5599], ["O", "8c", 0.1278, 0.207, 0.1533], ["O", "8c", 0.1813, 0.0287, 0.3029], ["O", "8c", 0.2174, 0.0252, 0.5682]], "relaxed_in": "r²SCAN+rVV10", "starting_structure": "a measured one from the Crystallography Open Database"}, "ground_state": {"method": "r²SCAN+rVV10", "program": "dft", "energy_above_hull_meV_per_atom": 118, "band_gap_eV": 4.98, "magnetic_order": "none"}, "notes_on_the_results": {"notes": ["With 2% less and more volume (steps of 0.02 in ln V), and the shape and atoms relaxed, the pressure changes by +0.64 and −0.57 GPa, which is a bulk modulus of 30.3 GPa. Each 1% of volume changes a by 0.08%, b by 0.19% and c by 0.73%.", "The r²SCAN+rVV10 gap changes by −63 meV when squeezed and by +65 meV when stretched, so dE/d ln V is 3.21 eV and dE/dP is −105.9 meV per GPa.", "The least direct gap changes by −45 meV when squeezed and by +33 meV when stretched. Those make no single slope. The squeezed side alone gives a dE/d ln V of 2.27 eV and the stretched side 1.66, and neither counts as a result."]}, "run_times": {"this_property": ["r²SCAN+rVV10 relaxation in a fixed cell, 6 runs (70 atoms, 60 k-points): from 62 s (7 steps) to 3.9 min (10 steps) on 16 vCPUs, summing to 11 min.", "r²SCAN+rVV10 single point with band energies, 3 runs (70 atoms, 21 k-points, bands at 24 k-points): 28 to 55 s each on 16 vCPUs (Intel Xeon), summing to 1.9 min.", "Together these used 3.4 vCPU-hours."]}}